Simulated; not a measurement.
{"formula": "Bi2S2BrCl", "space_group": "Pmm2", "property": "spin–orbit splittings at the band edges", "method": {"name": "r²SCAN with spin–orbit coupling", "program": "dft", "known_error": "In our tests on 11 semiconductors with no atom heavier than tellurium, r²SCAN's split-off energies were typically 5% under the measured ones (in Carrier and Wei, arXiv:cond-mat/0403409), while its gaps are usually too narrow, and its spin splittings have had only one test against measurement (Sakano et al., arXiv:1205.3005)."}, "notes": ["The bands, and so the gap, were made self-consistent with spin–orbit coupling, with no atom moved.", "Coordinates of k are in the reciprocal axes of the conventional cell.", "The remaining notes are on the crystal's structure and ground state.", "Without spin–orbit coupling, the gap in r²SCAN+rVV10 of a compound of Pb, Bi or Po can be far wider than the real one, as it is in PbTe and Bi₂Te₃.", "With spin–orbit coupling a gap in r²SCAN+rVV10 is usually too narrow, so it needn't be nearer the real one than the gap without."], "caution": "The crystal's structure or ground state is in some doubt; see the notes after the results.", "structure": {"cell": {"a": 4.106, "b": 5.537, "c": 7.663}, "sites": [["Bi", "1a", 0, 0, 0], ["Bi", "1d", 0.5, 0.5, 0.3125], ["S", "1b", 0, 0.5, 0.0653], ["S", "1c", 0.5, 0, 0.2482], ["Br", "1b", 0, 0.5, 0.579], ["Cl", "1c", 0.5, 0, 0.7574]], "relaxed_in": "r²SCAN+rVV10", "starting_structure": "a calculated one, made by putting other elements into a structure from the Materials Project or the Crystallography Open Database and relaxing it with the learned potential PET-OMat"}, "values": {"r²SCAN_gap_without_the_coupling_eV": 1.78, "r²SCAN_gap_with_the_coupling_eV": 1.09, "valence_top_at": "near k = (0.25, 0, 0.5)", "conduction_bottom_at": "near k = (0, 0.36, 0)", "valence_spin_splitting_meV": 42, "conduction_spin_splitting_meV": 110}, "ground_state": {"method": "r²SCAN+rVV10", "program": "dft", "energy_above_hull_meV_per_atom": 61, "magnetic_order": "none"}, "notes_on_the_results": {"notes": ["Without the coupling, neither edge is a threefold level that lies clear of the other bands, so no split-off energy is given.", "Spins at the valence edge: the band's two branches lie 42 meV apart, with their spins along [0 1 0]. The edge is a valley away from the k-points at which time reversal makes them meet, so it has no linear coefficient. Of such points the band comes nearest to the edge at the zone-boundary point k = (0, 0.5, 0.5), 156 meV lower, near which its branches part by 2αk, with α of 0.45 eV Å along [0 1 0], 0.33 along [1 0 0], and next to nothing at right angles to both.", "Spins at the conduction edge: the band's two branches lie 110 meV apart. The edge lies 0.154 Å⁻¹ from the zone-boundary point k = (0, 0.5, 0), where time reversal makes them meet, and 573 meV lower than the band there. That is more than the splitting, so the edge has been moved by something else, and no linear coefficient describes it.", "The remaining notes are on the crystal's structure and ground state.", "The crystal's relaxation moved far from the starting structure."]}, "run_times": {"this_property": ["r²SCAN single point, 2 runs (6 atoms): 7 s (48 k-points) and 15 s (224 k-points) on 4 vCPUs (Intel Xeon).", "r²SCAN single point with band energies, 4 runs (6 atoms, 48 k-points): from 14 s (bands at 86 k-points) to 26 s (bands at 37 k-points) on 4 vCPUs (Intel Xeon), summing to 80 s.", "r²SCAN+SOC single point with band energies (6 atoms, 48 k-points, with a search for the band edges over many further k-points): 19 s on 16 vCPUs (AMD EPYC).", "Together these used 12 vCPU-minutes."]}}